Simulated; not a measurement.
{"film": "amorphous Ga–Zn oxide (Ga:Zn = 2:1)", "defect": "one added H", "method": "Plane-wave PAW DFT in VASP 6.6.1, with the potentials In_d, Ga_d_GW, Zn, O and H, at 450 eV, in a periodic amorphous cell of about 72 metal atoms, made self-consistent at the one k-point (¼, ¼, ¼). Each run begins with a rough one in PBEsol, which in a charged cell gives a BRMIX warning, as it starts from neutral atoms. Every run is a single point at a structure that r²SCAN relaxed in our DFT code, in a cell that a learned potential had quenched. A defect's structure is a minimum from a search about one site. It needn't be the lowest there, nor its charge the stable one. The cell has one defect for about 100 O, and a uniform background cancels any charge. Its O are matched to the perfect film's by the least movement, which also names any vacant site, and a distance from the defect is from the nearest of that site and its H. r²SCAN and LAK are meta-GGAs, and HSE06 is a screened hybrid. A quadrupole coupling, as NMR sees it, is C_Q = eQV_zz/h, where V_zz is the largest principal value in size of the electric field gradient at the nucleus, with the atoms at rest and no spin. η is that tensor's asymmetry, from 0 to 1, and near 1 the sign of C_Q means little. Q is 2.85783 for ²H, −25.58 for ¹⁷O, 772 for ¹¹⁵In, 107 for ⁷¹Ga and 122 for ⁶⁷Zn, in mb (Pyykkö, Mol. Phys. 116, 1328, 2018), the last good to 8%. The cores are frozen, so their polarisation is left out. The atoms described are any H, any hydroxyl's O, the nearest metal to any H on metal and, where electrons are trapped, the nearby metal or pair of metals whose spheres gain most s electrons in r²SCAN. Beside an H, those must also match the metals that hold the electrons in our DFT code. If that leaves no O or no metal, the most changed one is added, which is that within 4 Å whose 1s level the defect moves most, up or down. In, Ga and Zn count as bonded to O within 2.65, 2.35 and 2.5 Å, and to H within 2.45, 2.2 and 2.25, and H to O within 1.3.", "film's_making": "The film is modelled by 8 cubic, periodic and stoichiometric cells of 168 atoms, with no surface and no hydrogen of their own. A learned potential cooled each from a melt, at 10 K/ps from 1,900 to 700 K, at no pressure. r²SCAN relaxed the cells to zero pressure, though a cube keeps a shear stress of about 1 GPa, and aged them: it put a vacancy (neutral, and +2) or a proton at each O, or a hydride beside each metal atom, relaxed, undid that and relaxed again, and kept any form that was over 0.04 eV lower with no O–O or metal–metal bond. A wider search can still find lower ones. A sputtered or ALD film isn't made so, and its structure may differ.", "known_errors": "Against PySCF's r²SCAN with all electrons in 11 small molecules, the gradients at In, Ga and Zn were on average 10 to 12% too small with the usual potentials, and 2 to 4% with semicore ones, which free the next s and p shells. With either they were about 4% too small at O, and 3% too large at H. In four cells of amorphous InGaZnO₄, semicore potentials raised In's by 10%, Ga's by 9% and Zn's by 4%. No value here is corrected for that. In five defects' cells with the usual potentials, a cutoff of 600 eV or four k-points moved an element's in r²SCAN by under 1% on average. No larger cell was tried, and no second code has repeated a film.", "lab_check": "Against seven measured couplings of Zn, Ga and O in crystalline oxides and hydroxides, r²SCAN's median miss was 20%, which misses our bar of 15%, LAK's 20% and HSE06's 18%. r²SCAN's were 20 to 26% too small at three Ga, 43% at the one Zn, and up to 17% too large at three O. With semicore potentials, which we tried afterwards, its median miss was 18%. We found none at In or H, or in a film.", "series": "Quadrupole couplings: added H atoms in amorphous Ga–Zn oxide (Ga:Zn = 2:1)", "cell": {"name": "cell 8, site 138", "atoms_with_no_defect": "Ga48 Zn24 O96", "side_Å": 12.94, "film's_density_g/cm³": 5.08}, "charge": "−1", "hydrogen_is": "H on metal", "atoms_within_4_Å_of_the_defect_or_described_below,_by_their_numbers_in_this_cell,_xyz_in_Å": "H 168: 0.00 0.00 0.00; Zn 56: 0.18 0.16 -1.61; Zn 48: 1.12 0.01 1.23; O 153: -1.90 -1.33 0.64; O 122: 0.72 1.84 1.70; Zn 52: -2.55 0.43 1.05; O 149: 1.83 -0.59 -2.10; Ga 21: -2.04 -1.80 -1.15; O 132: -1.32 -0.81 -2.54; O 128: -0.19 1.94 -2.29; O 138: 2.81 -0.93 0.75; Zn 61: -0.92 -2.12 2.11; O 113: 0.99 -1.38 2.64; Ga 9: 0.77 3.13 0.40; O 80: -2.87 1.38 -0.73; O 73: 2.08 2.57 -0.87; Ga 2: 2.89 -1.63 -1.05; Ga 37: -1.77 2.59 -1.56; O 88: -2.07 1.35 2.68; O 146: -0.95 3.53 -0.15; O 142: -1.11 -3.44 -1.27; Ga 41: -0.53 2.32 3.01; O 161: 1.85 -3.26 -1.32", "about_this_form": ["The perfect film here is a lower form of the cell, to which the search for this defect led.", "This form came from a search for H on metal, which usually isn't the lowest at this charge: in r²SCAN a hydroxyl beside a metal–metal bond is often lower."], "nuclei": [{"nucleus": "²H of atom 168", "is": "an H on metal", "neighbours_(and_how_many_O_each_metal_has)": "Zn at 1.63 Å (3 O), Zn at 1.67 Å (3 O); nearest O at 2.41 and 2.61 Å", "C_Q_MHz": {"r²SCAN": 0.077, "LAK": 0.079, "HSE06": 0.08}, "η": {"r²SCAN": 0.28, "LAK": 0.28, "HSE06": 0.28}}, {"nucleus": "¹⁷O of atom 122", "is": "the most changed O within 4 Å", "neighbours_(and_how_many_O_each_metal_has)": "Ga at 1.83 Å (4 O), Ga at 1.87 Å (4 O), Zn at 1.94 Å (3 O)", "from_the_defect_Å": 2.61, "in_the_perfect_film": "Ga at 1.84 Å (4 O), Zn at 1.88 Å (4 O), Ga at 1.90 Å (4 O)", "moved_from_there_Å": 0.27, "in_the_perfect_film_in_r²SCAN": {"C_Q_MHz": 5.18, "η": 0.24}, "C_Q_MHz": {"r²SCAN": 5.21, "LAK": 4.92, "HSE06": 5.37}, "η": {"r²SCAN": 0.21, "LAK": 0.23, "HSE06": 0.21}}, {"nucleus": "⁶⁷Zn of atom 56", "is": "the nearest metal to an H on metal", "neighbours": "O at 1.87, 1.94 and 2.01 Å; H at 1.63 Å; nearest metal Ga at 3.00 Å", "from_the_defect_Å": 1.63, "in_the_perfect_film": "O at 1.84, 1.86, 1.94 and 2.26 Å; nearest metal Zn at 2.69 Å", "moved_from_there_Å": 0.6, "in_the_perfect_film_in_r²SCAN": {"C_Q_MHz": 43.6, "η": 0.43}, "C_Q_MHz": {"r²SCAN": -14.3, "LAK": -14.2, "HSE06": -14.5}, "η": {"r²SCAN": 0.72, "LAK": 0.79, "HSE06": 0.8}}], "other_atoms_within_4_Å": {"columns": "the atom (and its neighbours), its distance from the defect in Å, C_Q in MHz in the perfect film in r²SCAN, the same here in r²SCAN, LAK and HSE06, and η here in r²SCAN", "rows": ["Zn 48 (3 O and 1 H, was 4 O) 1.67 -25.6 -19.2 -19.3 -19.7 0.94", "O 153 (GaZn2) 2.41 4.62 6.03 5.64 6.15 0.68", "Zn 52 (4 O) 2.79 21.5 19.4 19.7 19.7 0.69", "O 149 (GaZn2) 2.84 5.27 4.29 3.93 4.48 0.66", "Ga 21 (4 O) 2.96 11.1 12.9 13.0 13.5 0.32", "O 132 (Ga2Zn) 2.98 5.50 -6.09 -5.79 -6.30 0.88", "O 128 (Ga2Zn) 3.01 5.01 4.68 4.42 4.80 0.79", "O 138 (Ga2Zn2) 3.06 2.08 -1.49 -1.41 -1.60 0.83", "Zn 61 (4 O) 3.13 20.6 22.5 23.0 23.2 0.20", "O 113 (Ga2Zn2) 3.14 1.84 2.64 2.46 2.77 0.81", "Ga 9 (4 O) 3.24 18.8 18.2 18.3 18.6 0.40", "O 80 (Ga2Zn) 3.27 5.03 5.09 4.71 5.29 0.87", "O 73 (Ga3) 3.41 5.22 5.20 4.89 5.35 0.44", "Ga 2 (5 O) 3.48 -23.8 -26.0 -26.2 -27.1 0.38", "Ga 37 (4 O) 3.51 17.6 14.3 14.3 14.7 0.75", "O 88 (Ga2Zn) 3.65 5.69 5.86 5.36 6.10 0.18", "O 146 (Ga2Zn) 3.66 5.36 5.60 5.23 5.77 0.58", "O 142 (Ga3) 3.83 5.89 5.75 5.27 5.98 0.17", "Ga 41 (4 O) 3.84 16.6 12.9 12.9 13.3 0.40", "O 161 (Ga3) 3.98 4.51 4.64 4.17 4.89 0.59"]}, "run_times": ["r²SCAN ground state, with core levels and field gradients, in VASP, 2 runs (168 to 169 atoms): 577 to 615 s each on 16 vCPUs (AMD EPYC, Intel Xeon).", "LAK ground state, with core levels and field gradients, in VASP (169 atoms): 530 s on 16 vCPUs (AMD EPYC).", "HSE06 ground state, with core levels and field gradients, in VASP (169 atoms): 3,245 s on 16 vCPUs (AMD EPYC)."]}